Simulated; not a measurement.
{"subject": "A step of wet etching: the Si–N bond of Si(NH₂)₃–NHSiH₃, attacked in water by two HF, with 3 further water molecules", "context": "The cluster is a free molecule that stands for one site of silicon nitride, with no lattice to hold it. The etchant is met in concentrated HF. Clusters and etchants are crossed systematically, so this needn't be a workable etch, and one step's rate isn't a film's etch rate.", "cluster_smiles": "N[Si:1](N)(N)[NH:2][SiH3]", "etchant_smiles": "[FH:3].F", "numbered_atoms": "1 is the centre, 2 leaves it, and 3 or an atom like it attacks. Protons on N, O, S and halogens are free to move, so the names are of the starting forms.", "total_charge": 0, "method": {"search": "A learned potential (OrbMol-v2), with a correction for the solvent that we fitted to DFT, searched at random for the complexes, intermediates and saddles, with protons passing directly or by way of the other molecules. It kept only paths on which the named etchant breaks the named bond, though a water may bind the centre too, and which leave the cluster's other bonds whole. So an attack by another of the molecules, on another bond or on a capping group may be faster. Most of that search ran on a quicker network that we taught to copy the potential, which then refined the lowest. All structures are closed shells, so no path by way of radicals, or of the solid's own electrons and holes, was searched.", "structures_and_vibrations": "B3LYP-D4 in PySCF, in a C-PCM continuum of water with SMD's radii (but at least 2 Å for metals), then converged the lowest candidates, followed each saddle downhill to both its ends by relaxations in short steps, and gave the vibrations, by differences of its forces. Its basis is def2-SVP on H to F, and def2-TZVP on heavier atoms without the main groups' f functions, with diffuse functions on N, chalcogens and halogens. Every structure, vibration and energy here is from DFT or beyond. ", "energies": "Final energies are single points by PySCF, in the def2-TZVPD basis with density fitting, in SMD's continuum of water at 25 °C, with SMD18's radii for Br and I and at least 2 Å for each metal. Elements past Kr have def2's scalar-relativistic core potentials, and there is no other relativity, no spin–orbit coupling and no counterpoise correction. The second continuum is C-PCM, with 1.2 times the van der Waals radii (1.32 Å for H, and at least 2.4 Å for metals) and no surface tensions. The values in a vacuum are on the same structures. There most ions with two or more negative charges don't bind their last electrons, which only the basis holds in. CCSD(T) is a composite estimate of its basis limit in a vacuum, with ωB97M-V's solvation energy added: Hartree–Fock in quadruple zeta, MP2's correlation extrapolated from triple and quadruple zeta (both by PySCF), and Psi4's DLPNO-CCSD(T) less its local MP2 in triple zeta, with its normal cut-offs, but for a tight one on pairs and looser ones on triples. The bases are jun-cc-pV(n+d)Z for H, B to F and Al to Cl, cc-pwCVnZ for the d block, and aug-cc-pwCVnZ less its highest diffuse shell for the heavier p block, with core potentials from Cu on. The d block's outer cores and the heavier p block's d shells are correlated, and other cores are frozen. On 14 small reactions of ours, the local approximation was 0.014 eV (0.6% of their mean size) from canonical CCSD(T) on average, and at most 0.04 eV (3%), and bound every complex a little too weakly.", "charges_and_bond_orders": "Charges, Wiberg's bond orders (both in intrinsic atomic orbitals) and frontier levels are ωB97M-V's in SMD. Atoms are numbered by their lines in that point's own structure, and angles are in degrees.", "free_energies": "A free energy adds to each method's energy the zero-point and thermal terms of a rigid rotor and harmonic oscillator, with Grimme's free-rotor entropy for soft modes, at 1 mol/L. Each state is the lowest arrangement that was found for it, with no symmetry number or entropy of conformers, so values are for one bond. Changes of conformer and of hydrogen bonds, the moves of protons away from an intermediate's centre or within the reactants' and products' complexes, and a metal's uptake of water are all taken to be fast.", "barriers_and_rates": "The barrier is the largest rise in free energy along the path, from the separate reactants, their complex, or any intermediate that is reached before that rise's top. B3LYP-D4, with estimated thermal terms, judges which minima off the path are so reached. But where such a minimum seemed deep enough to raise the barrier, and its way in lay within about 30 kJ/mol of that top, ωB97M-V at 25 °C settles it for all methods. Every method's barrier is along the path that is lowest by ωB97M-V, which needn't be its own lowest. Rates are Eyring's, with no tunnelling or recrossing. The continuum is that of pure water at 25 °C at every temperature, which is a rough stand-in for a hot or concentrated bath, and its own entropy is counted in the energy. Bringing molecules together costs a gas's entropy here, so a barrier from the separate reactants probably grows too fast with temperature, by roughly 15 kJ/mol in 100 K, and these rates give no reliable activation energy."}, "known_errors": "These calculations missed their check against measurements, in every method. On 31 measured rates of molecules in water, ωB97M-V's barriers are 13 kJ/mol (17%) off on average, which is over a hundredfold in rate. It orders 49 of 53 clearly different pairs of molecules' rates rightly, but its differences are about as far off as the measured ones are large. Against 19 etch rates of Si, Ge and their compounds, each taken as one site's barrier, it's 27 kJ/mol (30%) off, and orders only 16 of 21 clear pairs rightly, so it doesn't predict selectivities. Its 22 activation energies are 30 kJ/mol (51%) too low on average. No molecule tested an oxidation, fluoride's attack on Si, or any bond of Si or Ge but Si–O, and nothing tested HfO₂, ZrO₂, a low-k film or any III–V compound but AlN. For Si–N bonds, ωB97M-V's barriers are 38 kJ/mol (40%) too low on average against six etch rates of silicon nitride, and they wrongly make it faster than silica in dilute HF. In our own tests, three new searches in place of the one, with an earlier and less thorough way of following them up, moved 102 barriers by 4 kJ/mol (6%) on average, 13 of them by over 10, and by at most 26. Converging and vibrating the structures again in a triple-zeta basis on every atom moved 21 smaller cases' barriers by 1.2 kJ/mol (1.4%) on average, and by at most 4. The forces leave out the grid's response. Adding it, on a finer grid, moved 34 structures' free energies by 0.3 kJ/mol on average (0.4% of a typical barrier), and by at most 3.", "separate_reactants": {"about": "The zero of every level is the cluster alone at 1 mol/L, and the etchant together with its waters at 1 mol/L, each in the continuum. That leaves out the coming together of HF and HF from a dilute bath, whose free energy is +4 kJ/mol by ωB97M-V at 1 mol/L, from three waters round each.", "cluster": {"centre": "Si2", "centre's_charge": 1.74, "centre's_neighbours": [{"atoms": "Si2–N5", "group": "NH(Si), which leaves", "length_ang": 1.733, "bond_order": 0.74, "charge": -1.2, "hydrogen_bonds_accepted": 0}, {"atoms": "Si2–N1", "group": "NH₂", "length_ang": 1.723, "bond_order": 0.79, "charge": -1.05, "hydrogen_bonds_accepted": 0, "angle_from_the_leaving_atom": 103}, {"atoms": "Si2–N3", "group": "NH₂", "length_ang": 1.719, "bond_order": 0.81, "charge": -1.06, "hydrogen_bonds_accepted": 0, "angle_from_the_leaving_atom": 121}, {"atoms": "Si2–N4", "group": "NH₂", "length_ang": 1.72, "bond_order": 0.81, "charge": -1.05, "hydrogen_bonds_accepted": 0, "angle_from_the_leaving_atom": 104}], "highest_filled_eV": -9.282, "lowest_empty_eV": 0.824}, "etchant_with_its_waters": {"molecules": "2 HF + 3 H₂O", "highest_filled_eV": -11.835}}, "mechanism": "associative: the centre takes a new group, and the bond breaks afterwards", "lowest_path_found": [{"point": "the reactants' complex", "molecules": "Si₂H₁₁N₄⁺ + HF₂⁻ + 3 H₂O", "free_energy_at_25_C_kJ_per_mol": {"ωB97M-V": -11.8, "PBE0-D3(BJ)": -16.4, "r²SCAN-D4": -17.0, "LC-ωPBE-D3(BJ)": -13.1, "ωB97M-V in C-PCM": -5.7}, "energy_without_thermal_terms_by_ωB97M-V_kJ_per_mol": -80.1, "centre": "Si2", "centre's_charge": 1.78, "centre's_neighbours": [{"atoms": "Si2–N5", "group": "NH(Si), which leaves", "length_ang": 1.692, "bond_order": 0.84, "charge": -1.2, "hydrogen_bonds_accepted": 0}, {"atoms": "Si2–N1", "group": "NH₂", "length_ang": 1.712, "bond_order": 0.82, "charge": -1.02, "hydrogen_bonds_accepted": 1, "angle_from_the_leaving_atom": 115}, {"atoms": "Si2–N3", "group": "NH₂", "length_ang": 1.692, "bond_order": 0.87, "charge": -1.04, "hydrogen_bonds_accepted": 0, "angle_from_the_leaving_atom": 109}, {"atoms": "Si2–N4", "group": "NH₃", "length_ang": 1.848, "bond_order": 0.54, "charge": -0.8, "hydrogen_bonds_accepted": 0, "angle_from_the_leaving_atom": 106}]}, {"point": "saddle 1", "what": "Between the two ends of its descents, Si2–F8 forms.", "unstable_mode_per_cm": "84i", "that_mode_mostly_changes": ["Si2–F8"], "free_energy_at_25_C_kJ_per_mol": {"ωB97M-V": 6.2, "PBE0-D3(BJ)": 9.8, "r²SCAN-D4": 5.8, "LC-ωPBE-D3(BJ)": 5.8, "ωB97M-V in C-PCM": 11.4}, "energy_without_thermal_terms_by_ωB97M-V_kJ_per_mol": -58.8, "centre": "Si2", "centre's_charge": 1.76, "centre's_neighbours": [{"atoms": "Si2–N5", "group": "NH(Si), which leaves", "length_ang": 1.705, "bond_order": 0.81, "charge": -1.18, "hydrogen_bonds_accepted": 0}, {"atoms": "Si2–N1", "group": "NH₂", "length_ang": 1.697, "bond_order": 0.87, "charge": -1.04, "hydrogen_bonds_accepted": 0, "angle_from_the_leaving_atom": 124}, {"atoms": "Si2–N3", "group": "NH₂", "length_ang": 1.747, "bond_order": 0.76, "charge": -1.01, "hydrogen_bonds_accepted": 1, "angle_from_the_leaving_atom": 103}, {"atoms": "Si2–N4", "group": "NH₃", "length_ang": 1.847, "bond_order": 0.54, "charge": -0.79, "hydrogen_bonds_accepted": 0, "angle_from_the_leaving_atom": 111}, {"atoms": "Si2–F8", "group": "F", "length_ang": 2.424, "bond_order": 0.12, "charge": -0.64, "hydrogen_bonds_accepted": 1, "angle_from_the_leaving_atom": 77}]}, {"point": "intermediate 1", "what": "an adduct", "molecules": "Si₂H₁₁N₄F + HF + 3 H₂O", "free_energy_at_25_C_kJ_per_mol": {"ωB97M-V": -50.6, "PBE0-D3(BJ)": -51.3, "r²SCAN-D4": -56.1, "LC-ωPBE-D3(BJ)": -53.5, "ωB97M-V in C-PCM": -41.5}, "energy_without_thermal_terms_by_ωB97M-V_kJ_per_mol": -122.2, "centre": "Si2", "centre's_charge": 1.77, "centre's_neighbours": [{"atoms": "Si2–N5", "group": "NH(Si), which leaves", "length_ang": 1.74, "bond_order": 0.74, "charge": -1.18, "hydrogen_bonds_accepted": 0}, {"atoms": "Si2–N1", "group": "NH₂", "length_ang": 1.751, "bond_order": 0.74, "charge": -1.01, "hydrogen_bonds_accepted": 1, "angle_from_the_leaving_atom": 119}, {"atoms": "Si2–N3", "group": "NH₂", "length_ang": 1.761, "bond_order": 0.72, "charge": -0.99, "hydrogen_bonds_accepted": 1, "angle_from_the_leaving_atom": 119}, {"atoms": "Si2–N4", "group": "NH₃", "length_ang": 2.012, "bond_order": 0.41, "charge": -0.77, "hydrogen_bonds_accepted": 0, "angle_from_the_leaving_atom": 89}, {"atoms": "Si2–F8", "group": "F", "length_ang": 1.724, "bond_order": 0.47, "charge": -0.64, "hydrogen_bonds_accepted": 0, "angle_from_the_leaving_atom": 90}]}, {"point": "saddle 2", "what": "Between the two ends of its descents, H22 moves from F7 to O10 and H26 moves from O10 to N3.", "unstable_mode_per_cm": "912i", "that_mode_mostly_changes": ["N3–H26", "O10–H26", "F7–H22", "O10–H22"], "free_energy_at_25_C_kJ_per_mol": {"ωB97M-V": -42.8, "PBE0-D3(BJ)": -46.8, "r²SCAN-D4": -57.1, "LC-ωPBE-D3(BJ)": -49.1, "ωB97M-V in C-PCM": -31.0}, "energy_without_thermal_terms_by_ωB97M-V_kJ_per_mol": -110.4, "centre": "Si2", "centre's_charge": 1.77, "centre's_neighbours": [{"atoms": "Si2–N5", "group": "NH(Si), which leaves", "length_ang": 1.73, "bond_order": 0.77, "charge": -1.18, "hydrogen_bonds_accepted": 0}, {"atoms": "Si2–N1", "group": "NH₂", "length_ang": 1.734, "bond_order": 0.79, "charge": -1.01, "hydrogen_bonds_accepted": 1, "angle_from_the_leaving_atom": 124}, {"atoms": "Si2–N3", "group": "NH₂", "length_ang": 1.797, "bond_order": 0.64, "charge": -0.92, "hydrogen_bonds_accepted": 1, "angle_from_the_leaving_atom": 116}, {"atoms": "Si2–N4", "group": "NH₃", "length_ang": 1.985, "bond_order": 0.44, "charge": -0.78, "hydrogen_bonds_accepted": 0, "angle_from_the_leaving_atom": 90}, {"atoms": "Si2–F8", "group": "F", "length_ang": 1.743, "bond_order": 0.45, "charge": -0.61, "hydrogen_bonds_accepted": 1, "angle_from_the_leaving_atom": 90}], "other_changing_bonds": [{"atoms": "N3–H26", "length_ang": 1.374, "bond_order": 0.36}, {"atoms": "F7–H22", "length_ang": 1.193, "bond_order": 0.36}, {"atoms": "O10–H22", "length_ang": 1.162, "bond_order": 0.47}, {"atoms": "O10–H26", "length_ang": 1.155, "bond_order": 0.49}]}, {"point": "intermediate 2", "what": "an adduct", "molecules": "Si₂H₁₂N₄F⁺ + F⁻ + 3 H₂O", "free_energy_at_25_C_kJ_per_mol": {"ωB97M-V": -80.4, "PBE0-D3(BJ)": -77.6, "r²SCAN-D4": -85.2, "LC-ωPBE-D3(BJ)": -82.0, "ωB97M-V in C-PCM": -74.3}, "energy_without_thermal_terms_by_ωB97M-V_kJ_per_mol": -162.2, "centre": "Si2", "centre's_charge": 1.78, "centre's_neighbours": [{"atoms": "Si2–N5", "group": "NH(Si), which leaves", "length_ang": 1.726, "bond_order": 0.78, "charge": -1.18, "hydrogen_bonds_accepted": 0}, {"atoms": "Si2–N1", "group": "NH₃", "length_ang": 1.866, "bond_order": 0.52, "charge": -0.8, "hydrogen_bonds_accepted": 0, "angle_from_the_leaving_atom": 114}, {"atoms": "Si2–N3", "group": "NH₂", "length_ang": 1.706, "bond_order": 0.86, "charge": -1.03, "hydrogen_bonds_accepted": 0, "angle_from_the_leaving_atom": 130}, {"atoms": "Si2–N4", "group": "NH₃", "length_ang": 1.963, "bond_order": 0.46, "charge": -0.79, "hydrogen_bonds_accepted": 0, "angle_from_the_leaving_atom": 90}, {"atoms": "Si2–F8", "group": "F", "length_ang": 1.715, "bond_order": 0.48, "charge": -0.64, "hydrogen_bonds_accepted": 0, "angle_from_the_leaving_atom": 91}]}, {"point": "saddle 3", "what": "Between the two ends of its descents, Si2–F8 forms.", "unstable_mode_per_cm": "108i", "that_mode_mostly_changes": ["Si2–F8"], "free_energy_at_25_C_kJ_per_mol": {"ωB97M-V": -59.1, "PBE0-D3(BJ)": -46.5, "r²SCAN-D4": -60.4, "LC-ωPBE-D3(BJ)": -56.9, "ωB97M-V in C-PCM": -43.2}, "energy_without_thermal_terms_by_ωB97M-V_kJ_per_mol": -131.2, "centre": "Si2", "centre's_charge": 1.78, "centre's_neighbours": [{"atoms": "Si2–N5", "group": "NH(Si), which leaves", "length_ang": 1.742, "bond_order": 0.71, "charge": -1.2, "hydrogen_bonds_accepted": 0}, {"atoms": "Si2–N1", "group": "NH₃", "length_ang": 1.943, "bond_order": 0.46, "charge": -0.75, "hydrogen_bonds_accepted": 0, "angle_from_the_leaving_atom": 98}, {"atoms": "Si2–N3", "group": "NH₂", "length_ang": 1.746, "bond_order": 0.77, "charge": -1.03, "hydrogen_bonds_accepted": 0, "angle_from_the_leaving_atom": 102}, {"atoms": "Si2–N4", "group": "NH₃", "length_ang": 1.939, "bond_order": 0.47, "charge": -0.75, "hydrogen_bonds_accepted": 0, "angle_from_the_leaving_atom": 99}, {"atoms": "Si2–F7", "group": "F", "length_ang": 1.677, "bond_order": 0.54, "charge": -0.62, "hydrogen_bonds_accepted": 0, "angle_from_the_leaving_atom": 98}, {"atoms": "Si2–F8", "group": "F", "length_ang": 2.405, "bond_order": 0.15, "charge": -0.63, "hydrogen_bonds_accepted": 3, "angle_from_the_leaving_atom": 173}], "other_imaginary_modes_counted_as_real_per_cm": ["21i"]}, {"point": "intermediate 3", "what": "an adduct", "molecules": "Si₂H₁₂N₄F₂ + 3 H₂O", "free_energy_at_25_C_kJ_per_mol": {"ωB97M-V": -99.2, "PBE0-D3(BJ)": -90.1, "r²SCAN-D4": -103.3, "LC-ωPBE-D3(BJ)": -97.2, "ωB97M-V in C-PCM": -86.6}, "energy_without_thermal_terms_by_ωB97M-V_kJ_per_mol": -184.7, "centre": "Si2", "centre's_charge": 1.8, "centre's_neighbours": [{"atoms": "Si2–N5", "group": "NH(Si), which leaves", "length_ang": 1.788, "bond_order": 0.65, "charge": -1.2, "hydrogen_bonds_accepted": 0}, {"atoms": "Si2–N1", "group": "NH₃", "length_ang": 1.978, "bond_order": 0.43, "charge": -0.75, "hydrogen_bonds_accepted": 0, "angle_from_the_leaving_atom": 94}, {"atoms": "Si2–N3", "group": "NH₂", "length_ang": 1.813, "bond_order": 0.64, "charge": -0.99, "hydrogen_bonds_accepted": 1, "angle_from_the_leaving_atom": 94}, {"atoms": "Si2–N4", "group": "NH₃", "length_ang": 1.969, "bond_order": 0.43, "charge": -0.74, "hydrogen_bonds_accepted": 0, "angle_from_the_leaving_atom": 94}, {"atoms": "Si2–F7", "group": "F", "length_ang": 1.731, "bond_order": 0.47, "charge": -0.64, "hydrogen_bonds_accepted": 0, "angle_from_the_leaving_atom": 89}, {"atoms": "Si2–F8", "group": "F", "length_ang": 1.749, "bond_order": 0.46, "charge": -0.63, "hydrogen_bonds_accepted": 1, "angle_from_the_leaving_atom": 176}]}, {"point": "saddle 4", "what": "Between the two ends of its descents, H29 moves from O9 to N5.", "unstable_mode_per_cm": "652i", "that_mode_mostly_changes": ["O9–H29", "N5–H29"], "free_energy_at_25_C_kJ_per_mol": {"ωB97M-V": -62.5, "PBE0-D3(BJ)": -62.1, "r²SCAN-D4": -77.4, "LC-ωPBE-D3(BJ)": -66.3, "ωB97M-V in C-PCM": -50.8}, "energy_without_thermal_terms_by_ωB97M-V_kJ_per_mol": -146.5, "note": "By ωB97M-V, with the thermal terms, it lies under a neighbouring minimum, and so is no barrier from that side.", "centre": "Si2", "centre's_charge": 1.81, "centre's_neighbours": [{"atoms": "Si2–N5", "group": "NH₂(Si), which leaves", "length_ang": 1.906, "bond_order": 0.51, "charge": -1.02, "hydrogen_bonds_accepted": 0}, {"atoms": "Si2–N1", "group": "NH₂", "length_ang": 1.803, "bond_order": 0.66, "charge": -1.02, "hydrogen_bonds_accepted": 1, "angle_from_the_leaving_atom": 90}, {"atoms": "Si2–N3", "group": "NH₃", "length_ang": 1.943, "bond_order": 0.47, "charge": -0.77, "hydrogen_bonds_accepted": 0, "angle_from_the_leaving_atom": 90}, {"atoms": "Si2–N4", "group": "NH₃", "length_ang": 1.956, "bond_order": 0.45, "charge": -0.75, "hydrogen_bonds_accepted": 0, "angle_from_the_leaving_atom": 92}, {"atoms": "Si2–F7", "group": "F", "length_ang": 1.706, "bond_order": 0.51, "charge": -0.65, "hydrogen_bonds_accepted": 0, "angle_from_the_leaving_atom": 176}, {"atoms": "Si2–F8", "group": "F", "length_ang": 1.724, "bond_order": 0.48, "charge": -0.63, "hydrogen_bonds_accepted": 0, "angle_from_the_leaving_atom": 88}], "other_changing_bonds": [{"atoms": "N5–H29", "length_ang": 1.201, "bond_order": 0.53}, {"atoms": "O9–H29", "length_ang": 1.335, "bond_order": 0.33}]}, {"point": "intermediate 4", "what": "an adduct", "molecules": "Si₂H₁₃N₄F₂⁺ + OH⁻ + 2 H₂O", "free_energy_at_25_C_kJ_per_mol": {"ωB97M-V": -57.3, "PBE0-D3(BJ)": -55.2, "r²SCAN-D4": -69.2, "LC-ωPBE-D3(BJ)": -60.2, "ωB97M-V in C-PCM": -44.5}, "energy_without_thermal_terms_by_ωB97M-V_kJ_per_mol": -148.7, "centre": "Si2", "centre's_charge": 1.81, "centre's_neighbours": [{"atoms": "Si2–N5", "group": "NH₂(Si), which leaves", "length_ang": 1.946, "bond_order": 0.47, "charge": -0.97, "hydrogen_bonds_accepted": 0}, {"atoms": "Si2–N1", "group": "NH₂", "length_ang": 1.8, "bond_order": 0.67, "charge": -1.02, "hydrogen_bonds_accepted": 1, "angle_from_the_leaving_atom": 90}, {"atoms": "Si2–N3", "group": "NH₃", "length_ang": 1.928, "bond_order": 0.48, "charge": -0.78, "hydrogen_bonds_accepted": 0, "angle_from_the_leaving_atom": 90}, {"atoms": "Si2–N4", "group": "NH₃", "length_ang": 1.953, "bond_order": 0.46, "charge": -0.75, "hydrogen_bonds_accepted": 0, "angle_from_the_leaving_atom": 91}, {"atoms": "Si2–F7", "group": "F", "length_ang": 1.699, "bond_order": 0.51, "charge": -0.65, "hydrogen_bonds_accepted": 0, "angle_from_the_leaving_atom": 175}, {"atoms": "Si2–F8", "group": "F", "length_ang": 1.719, "bond_order": 0.48, "charge": -0.63, "hydrogen_bonds_accepted": 0, "angle_from_the_leaving_atom": 87}]}, {"point": "saddle 5", "what": "Between the two ends of its descents, H12 moves from N1 to O10.", "unstable_mode_per_cm": "1035i", "that_mode_mostly_changes": ["O10–H12", "N1–H12"], "free_energy_at_25_C_kJ_per_mol": {"ωB97M-V": -52.5, "PBE0-D3(BJ)": -50.6, "r²SCAN-D4": -67.1, "LC-ωPBE-D3(BJ)": -53.8, "ωB97M-V in C-PCM": -43.9}, "energy_without_thermal_terms_by_ωB97M-V_kJ_per_mol": -133.4, "centre": "Si2", "centre's_charge": 1.8, "centre's_neighbours": [{"atoms": "Si2–N5", "group": "NH₂(Si), which leaves", "length_ang": 1.955, "bond_order": 0.46, "charge": -0.93, "hydrogen_bonds_accepted": 0}, {"atoms": "Si2–N1", "group": "NH₃", "length_ang": 1.871, "bond_order": 0.56, "charge": -0.89, "hydrogen_bonds_accepted": 0, "angle_from_the_leaving_atom": 92}, {"atoms": "Si2–N3", "group": "NH₃", "length_ang": 1.978, "bond_order": 0.44, "charge": -0.75, "hydrogen_bonds_accepted": 0, "angle_from_the_leaving_atom": 172}, {"atoms": "Si2–N4", "group": "NH₂", "length_ang": 1.807, "bond_order": 0.66, "charge": -1.0, "hydrogen_bonds_accepted": 1, "angle_from_the_leaving_atom": 93}, {"atoms": "Si2–F7", "group": "F", "length_ang": 1.73, "bond_order": 0.47, "charge": -0.64, "hydrogen_bonds_accepted": 0, "angle_from_the_leaving_atom": 87}, {"atoms": "Si2–F8", "group": "F", "length_ang": 1.71, "bond_order": 0.5, "charge": -0.65, "hydrogen_bonds_accepted": 0, "angle_from_the_leaving_atom": 88}], "other_changing_bonds": [{"atoms": "N1–H12", "length_ang": 1.275, "bond_order": 0.46}, {"atoms": "O10–H12", "length_ang": 1.242, "bond_order": 0.41}]}, {"point": "intermediate 5", "what": "an adduct", "molecules": "Si₂H₁₂N₄F₂ + 3 H₂O", "free_energy_at_25_C_kJ_per_mol": {"ωB97M-V": -61.4, "PBE0-D3(BJ)": -52.7, "r²SCAN-D4": -66.3, "LC-ωPBE-D3(BJ)": -57.9, "ωB97M-V in C-PCM": -53.6}, "energy_without_thermal_terms_by_ωB97M-V_kJ_per_mol": -150.3, "centre": "Si2", "centre's_charge": 1.8, "centre's_neighbours": [{"atoms": "Si2–N5", "group": "NH₂(Si), which leaves", "length_ang": 1.978, "bond_order": 0.43, "charge": -0.92, "hydrogen_bonds_accepted": 0}, {"atoms": "Si2–N1", "group": "NH₂", "length_ang": 1.818, "bond_order": 0.64, "charge": -1.0, "hydrogen_bonds_accepted": 1, "angle_from_the_leaving_atom": 93}, {"atoms": "Si2–N3", "group": "NH₃", "length_ang": 1.989, "bond_order": 0.43, "charge": -0.75, "hydrogen_bonds_accepted": 0, "angle_from_the_leaving_atom": 170}, {"atoms": "Si2–N4", "group": "NH₂", "length_ang": 1.813, "bond_order": 0.65, "charge": -1.0, "hydrogen_bonds_accepted": 1, "angle_from_the_leaving_atom": 93}, {"atoms": "Si2–F7", "group": "F", "length_ang": 1.738, "bond_order": 0.47, "charge": -0.64, "hydrogen_bonds_accepted": 0, "angle_from_the_leaving_atom": 87}, {"atoms": "Si2–F8", "group": "F", "length_ang": 1.725, "bond_order": 0.48, "charge": -0.66, "hydrogen_bonds_accepted": 0, "angle_from_the_leaving_atom": 86}]}, {"point": "saddle 6", "what": "Between the two ends of its descents, Si2–N5 breaks.", "unstable_mode_per_cm": "74i", "that_mode_mostly_changes": ["Si2–N5"], "free_energy_at_25_C_kJ_per_mol": {"ωB97M-V": -54.8, "PBE0-D3(BJ)": -43.9, "r²SCAN-D4": -57.2, "LC-ωPBE-D3(BJ)": -46.8, "ωB97M-V in C-PCM": -44.6}, "energy_without_thermal_terms_by_ωB97M-V_kJ_per_mol": -136.9, "centre": "Si2", "centre's_charge": 1.83, "centre's_neighbours": [{"atoms": "Si2–N5", "group": "NH₂(Si), which leaves", "length_ang": 2.606, "bond_order": 0.15, "charge": -0.99, "hydrogen_bonds_accepted": 0}, {"atoms": "Si2–N1", "group": "NH₂", "length_ang": 1.781, "bond_order": 0.7, "charge": -0.99, "hydrogen_bonds_accepted": 1, "angle_from_the_leaving_atom": 83}, {"atoms": "Si2–N3", "group": "NH₃", "length_ang": 1.961, "bond_order": 0.45, "charge": -0.76, "hydrogen_bonds_accepted": 0, "angle_from_the_leaving_atom": 82}, {"atoms": "Si2–N4", "group": "NH₂", "length_ang": 1.766, "bond_order": 0.71, "charge": -1.01, "hydrogen_bonds_accepted": 1, "angle_from_the_leaving_atom": 174}, {"atoms": "Si2–F7", "group": "F", "length_ang": 1.686, "bond_order": 0.53, "charge": -0.62, "hydrogen_bonds_accepted": 0, "angle_from_the_leaving_atom": 78}, {"atoms": "Si2–F8", "group": "F", "length_ang": 1.698, "bond_order": 0.53, "charge": -0.64, "hydrogen_bonds_accepted": 0, "angle_from_the_leaving_atom": 80}]}, {"point": "the products' complex", "molecules": "SiH₉N₃OF⁺ + SiH₅N + F⁻ + 2 H₂O", "free_energy_at_25_C_kJ_per_mol": {"ωB97M-V": -103.6, "PBE0-D3(BJ)": -100.8, "r²SCAN-D4": -109.9, "LC-ωPBE-D3(BJ)": -104.9, "ωB97M-V in C-PCM": -93.6}, "energy_without_thermal_terms_by_ωB97M-V_kJ_per_mol": -186.3, "centre": "Si2", "centre's_charge": 1.84, "centre's_neighbours": [{"atoms": "Si2–N5", "group": "NH₂(Si), which leaves", "length_ang": 4.008, "bond_order": 0, "charge": -1.02, "hydrogen_bonds_accepted": 1}, {"atoms": "Si2–N1", "group": "NH₃", "length_ang": 1.849, "bond_order": 0.54, "charge": -0.81, "hydrogen_bonds_accepted": 0}, {"atoms": "Si2–N3", "group": "NH₃", "length_ang": 1.966, "bond_order": 0.44, "charge": -0.78, "hydrogen_bonds_accepted": 0}, {"atoms": "Si2–N4", "group": "NH₂", "length_ang": 1.697, "bond_order": 0.87, "charge": -1.03, "hydrogen_bonds_accepted": 0}, {"atoms": "Si2–F8", "group": "F", "length_ang": 1.699, "bond_order": 0.51, "charge": -0.65, "hydrogen_bonds_accepted": 0}, {"atoms": "Si2–O11", "group": "OH", "length_ang": 1.673, "bond_order": 0.71, "charge": -0.89, "hydrogen_bonds_accepted": 1}]}], "another_path": {"mechanism": "associative: the centre takes a new group, and the bond breaks afterwards", "points": ["the reactants' complex", {"point": "saddle 7", "what": "Between the two ends of its descents, Si2–F8 forms.", "unstable_mode_per_cm": "118i", "that_mode_mostly_changes": ["Si2–F8"], "free_energy_at_25_C_kJ_per_mol": {"ωB97M-V": 10.3, "PBE0-D3(BJ)": 12.6, "r²SCAN-D4": 3.3, "LC-ωPBE-D3(BJ)": 8.5, "ωB97M-V in C-PCM": 27.1}, "energy_without_thermal_terms_by_ωB97M-V_kJ_per_mol": -72.5, "centre": "Si2", "centre's_charge": 1.79, "centre's_neighbours": [{"atoms": "Si2–N5", "group": "NH(Si), which leaves", "length_ang": 1.684, "bond_order": 0.9, "charge": -1.16, "hydrogen_bonds_accepted": 0}, {"atoms": "Si2–N1", "group": "NH₂", "length_ang": 1.7, "bond_order": 0.86, "charge": -1.05, "hydrogen_bonds_accepted": 0, "angle_from_the_leaving_atom": 107}, {"atoms": "Si2–N3", "group": "NH₃", "length_ang": 1.831, "bond_order": 0.57, "charge": -0.79, "hydrogen_bonds_accepted": 0, "angle_from_the_leaving_atom": 113}, {"atoms": "Si2–N4", "group": "NH₃", "length_ang": 1.811, "bond_order": 0.62, "charge": -0.81, "hydrogen_bonds_accepted": 0, "angle_from_the_leaving_atom": 121}, {"atoms": "Si2–F8", "group": "F", "length_ang": 2.448, "bond_order": 0.12, "charge": -0.68, "hydrogen_bonds_accepted": 2, "angle_from_the_leaving_atom": 76}]}, "intermediate 2", "saddle 3", "intermediate 3", "saddle 4", "intermediate 4", "saddle 5", "intermediate 5", "saddle 6", "the products' complex"]}, "ways_into_side_wells": [{"from": "the reactants' complex", "to": "an adduct", "point": "saddle 8", "what": "Between the two ends of its descents, Si2–O11 forms, H15 moves from F8 to N3 and H26 moves from O11 to F7.", "unstable_mode_per_cm": "137i", "that_mode_mostly_changes": ["F8–H15", "N3–H15", "Si2–O11"], "free_energy_at_25_C_kJ_per_mol": {"ωB97M-V": 43.8, "PBE0-D3(BJ)": 38.3, "r²SCAN-D4": 35.2, "LC-ωPBE-D3(BJ)": 35.4, "ωB97M-V in C-PCM": 51.9}, "energy_without_thermal_terms_by_ωB97M-V_kJ_per_mol": -27.0, "centre": "Si2", "centre's_charge": 1.79, "centre's_neighbours": [{"atoms": "Si2–N5", "group": "NH(Si), which leaves", "length_ang": 1.688, "bond_order": 0.85, "charge": -1.19, "hydrogen_bonds_accepted": 0}, {"atoms": "Si2–N1", "group": "NH₃", "length_ang": 1.82, "bond_order": 0.59, "charge": -0.8, "hydrogen_bonds_accepted": 0, "angle_from_the_leaving_atom": 110}, {"atoms": "Si2–N3", "group": "NH₃", "length_ang": 1.8, "bond_order": 0.64, "charge": -0.85, "hydrogen_bonds_accepted": 0, "angle_from_the_leaving_atom": 106}, {"atoms": "Si2–N4", "group": "NH₂", "length_ang": 1.69, "bond_order": 0.9, "charge": -1.01, "hydrogen_bonds_accepted": 1, "angle_from_the_leaving_atom": 121}, {"atoms": "Si2–O11", "group": "OH₂", "length_ang": 2.799, "bond_order": 0.07, "charge": -0.82, "hydrogen_bonds_accepted": 0, "angle_from_the_leaving_atom": 83}], "other_changing_bonds": [{"atoms": "N3–H15", "length_ang": 1.163, "bond_order": 0.57}, {"atoms": "F8–H15", "length_ang": 1.303, "bond_order": 0.27}]}, {"from": "an adduct", "to": "an adduct", "point": "saddle 9", "what": "Between the two ends of its descents, H15 moves from O9 to N3, H24 moves from O10 to O9 and H27 moves from O11 to O10.", "unstable_mode_per_cm": "939i", "that_mode_mostly_changes": ["O10–H24", "O9–H24"], "free_energy_at_25_C_kJ_per_mol": {"ωB97M-V": 8.6, "PBE0-D3(BJ)": -5.0, "r²SCAN-D4": -14.4, "LC-ωPBE-D3(BJ)": -6.1, "ωB97M-V in C-PCM": 20.4}, "energy_without_thermal_terms_by_ωB97M-V_kJ_per_mol": -60.1, "centre": "Si2", "centre's_charge": 1.77, "centre's_neighbours": [{"atoms": "Si2–N5", "group": "NH(Si), which leaves", "length_ang": 1.712, "bond_order": 0.84, "charge": -1.18, "hydrogen_bonds_accepted": 0}, {"atoms": "Si2–N1", "group": "NH₃", "length_ang": 1.984, "bond_order": 0.44, "charge": -0.77, "hydrogen_bonds_accepted": 0, "angle_from_the_leaving_atom": 92}, {"atoms": "Si2–N3", "group": "NH₃", "length_ang": 1.85, "bond_order": 0.56, "charge": -0.82, "hydrogen_bonds_accepted": 0, "angle_from_the_leaving_atom": 120}, {"atoms": "Si2–N4", "group": "NH₃", "length_ang": 1.959, "bond_order": 0.47, "charge": -0.77, "hydrogen_bonds_accepted": 0, "angle_from_the_leaving_atom": 91}, {"atoms": "Si2–O11", "group": "OH", "length_ang": 1.632, "bond_order": 0.8, "charge": -0.96, "hydrogen_bonds_accepted": 0, "angle_from_the_leaving_atom": 126}], "other_changing_bonds": [{"atoms": "N3–H15", "length_ang": 1.102, "bond_order": 0.66}, {"atoms": "O9–H15", "length_ang": 1.546, "bond_order": 0.2}, {"atoms": "O9–H24", "length_ang": 1.213, "bond_order": 0.44}, {"atoms": "O10–H24", "length_ang": 1.216, "bond_order": 0.43}, {"atoms": "O10–H27", "length_ang": 1.534, "bond_order": 0.2}, {"atoms": "O11–H27", "length_ang": 1.029, "bond_order": 0.64}]}, {"from": "an adduct", "to": "an adduct", "point": "saddle 10", "what": "Between the two ends of its descents, Si2–F8 forms.", "unstable_mode_per_cm": "92i", "that_mode_mostly_changes": ["Si2–F8"], "free_energy_at_25_C_kJ_per_mol": {"ωB97M-V": 7.9, "PBE0-D3(BJ)": 11.9, "r²SCAN-D4": -1.1, "LC-ωPBE-D3(BJ)": 6.6, "ωB97M-V in C-PCM": 22.1}, "energy_without_thermal_terms_by_ωB97M-V_kJ_per_mol": -75.7, "centre": "Si2", "centre's_charge": 1.75, "centre's_neighbours": [{"atoms": "Si2–N5", "group": "NH(Si), which leaves", "length_ang": 1.763, "bond_order": 0.69, "charge": -1.19, "hydrogen_bonds_accepted": 0}, {"atoms": "Si2–N1", "group": "NH₃", "length_ang": 1.969, "bond_order": 0.43, "charge": -0.76, "hydrogen_bonds_accepted": 0, "angle_from_the_leaving_atom": 90}, {"atoms": "Si2–N3", "group": "NH₃", "length_ang": 1.938, "bond_order": 0.48, "charge": -0.76, "hydrogen_bonds_accepted": 0, "angle_from_the_leaving_atom": 148}, {"atoms": "Si2–N4", "group": "NH₃", "length_ang": 1.982, "bond_order": 0.43, "charge": -0.76, "hydrogen_bonds_accepted": 0, "angle_from_the_leaving_atom": 90}, {"atoms": "Si2–F8", "group": "F", "length_ang": 2.494, "bond_order": 0.11, "charge": -0.64, "hydrogen_bonds_accepted": 1, "angle_from_the_leaving_atom": 76}, {"atoms": "Si2–O11", "group": "O", "length_ang": 1.591, "bond_order": 0.97, "charge": -1.16, "hydrogen_bonds_accepted": 1, "angle_from_the_leaving_atom": 110}]}, {"from": "an adduct", "to": "an adduct", "point": "saddle 11", "what": "Between the two ends of its descents, H27 moves from O10 to O11.", "unstable_mode_per_cm": "566i", "that_mode_mostly_changes": ["O11–H27", "O10–H27"], "free_energy_at_25_C_kJ_per_mol": {"ωB97M-V": -21.5, "PBE0-D3(BJ)": -17.7, "r²SCAN-D4": -32.2, "LC-ωPBE-D3(BJ)": -23.2, "ωB97M-V in C-PCM": -7.2}, "energy_without_thermal_terms_by_ωB97M-V_kJ_per_mol": -98.3, "centre": "Si2", "centre's_charge": 1.75, "centre's_neighbours": [{"atoms": "Si2–N5", "group": "NH(Si), which leaves", "length_ang": 1.783, "bond_order": 0.66, "charge": -1.19, "hydrogen_bonds_accepted": 0}, {"atoms": "Si2–N1", "group": "NH₃", "length_ang": 1.982, "bond_order": 0.42, "charge": -0.75, "hydrogen_bonds_accepted": 0, "angle_from_the_leaving_atom": 92}, {"atoms": "Si2–N3", "group": "NH₃", "length_ang": 2.024, "bond_order": 0.42, "charge": -0.75, "hydrogen_bonds_accepted": 0, "angle_from_the_leaving_atom": 167}, {"atoms": "Si2–N4", "group": "NH₃", "length_ang": 1.969, "bond_order": 0.44, "charge": -0.76, "hydrogen_bonds_accepted": 0, "angle_from_the_leaving_atom": 93}, {"atoms": "Si2–F8", "group": "F", "length_ang": 1.828, "bond_order": 0.38, "charge": -0.59, "hydrogen_bonds_accepted": 1, "angle_from_the_leaving_atom": 86}, {"atoms": "Si2–O11", "group": "O", "length_ang": 1.639, "bond_order": 0.81, "charge": -1.13, "hydrogen_bonds_accepted": 1, "angle_from_the_leaving_atom": 101}], "other_changing_bonds": [{"atoms": "O10–H27", "length_ang": 1.155, "bond_order": 0.49}, {"atoms": "O11–H27", "length_ang": 1.278, "bond_order": 0.37}]}], "net_reaction": {"about": "That bond's reaction with the neutral reagent, between separate molecules in the continuum with no explicit water, each at 1 mol/L but for water, which is pure. Against eight measured equilibria, ωB97M-V's net reactions are 28 kJ/mol (109%) too favourable for the four in which HF replaces a borate's OH, and 6 (47%) off on average for the rest. Against the NBS tables (Wagman et al., J. Phys. Chem. Ref. Data 11, Suppl. 2, 1982), ωB97M-V in SMD hydrates a lone HF 14 kJ/mol (43%) too weakly, and a water 4 kJ/mol (16%) too strongly, which by itself makes the side with HF too high.", "smiles": "F + N[Si](N)(N)N[SiH3] >> N[SiH3] + N[Si](N)(N)F", "free_energy_at_25_C_kJ_per_mol": {"ωB97M-V": -86.1, "PBE0-D3(BJ)": -81.1, "r²SCAN-D4": -89.2, "LC-ωPBE-D3(BJ)": -81.9, "CCSD(T)": -83.0, "ωB97M-V in C-PCM": -86.6}, "energy_without_thermal_terms_by_ωB97M-V_kJ_per_mol": -73.3}, "other_saddles_or_held_points": {"about": "These are the structures' own B3LYP-D4 energies, with no thermal terms, above the reactants' complex. None is on the paths above.", "list": [{"between": ["an adduct", "an adduct"], "is_a_saddle": true, "energy_kJ_per_mol": -43.9, "changing_bonds_ang": ["N–H 1.21", "O–H 1.33"]}, {"between": ["an adduct", "an adduct"], "is_a_saddle": true, "energy_kJ_per_mol": -33.6, "changing_bonds_ang": ["N–H 1.30", "O–H 1.22"]}, {"between": ["the products' complex", "a side reaction's product"], "is_a_saddle": true, "energy_kJ_per_mol": -28.0, "changing_bonds_ang": ["Si–N 2.86"]}, {"between": ["intermediate 1", "an adduct"], "is_a_saddle": true, "energy_kJ_per_mol": -6.0, "changing_bonds_ang": ["N–H 1.38", "F–H 1.39", "O–H 1.05", "O–H 1.16"]}, {"between": ["the products' complex", "an adduct"], "is_a_saddle": true, "energy_kJ_per_mol": 2.2, "changing_bonds_ang": ["Si–N 2.83"]}, {"between": ["the products' complex", "intermediate 4"], "is_a_saddle": true, "energy_kJ_per_mol": 7.8, "changing_bonds_ang": ["Si–N 2.85", "N–H 1.08"]}]}, "starts_in_the_search": 8988, "series": ["Si–NHSiH₃, with NH₂ or OH on the centre, in which what changes is the number of OH groups on the centre", "Si–NHSiH₃, with NH₂ or F on the centre, in which what changes is the number of F groups on the centre", "Si–NHSiH₃, with NH₂ or H on the centre, in which what changes is the number of H groups on the centre", "Si–NHSiH₃, with NH₂ or CH₃ on the centre, in which what changes is the number of CH₃ groups on the centre", "Si–NHSiH₃, with NH₂ or SiH₃ on the centre, in which what changes is the number of SiH₃ groups on the centre", "Si–NHSiH₃, with NH₂ or OSiH₃ on the centre, in which what changes is the number of OSiH₃ groups on the centre", "Si(NH₂)–NHSiH₃, with NH₂ or NHSiH₃ on the centre, in which what changes is the number of NHSiH₃ groups on the centre", "Si(NH₂)₃ bound to N, in which what changes is the group that leaves", "Si(NH₂)₃ bound to SiH₃ through a bridge, in which what changes is the bridge", "Si(NH₂)₃–NHSiH₃ with each etchant"], "structures_ang": {"the separate cluster": ["N -0.501 1.489 0.628", "Si 0.413 0.029 0.599", "N 2.025 0.571 0.354", "N 0.536 -1.035 1.945", "N -0.399 -0.903 -0.616", "Si -1.293 -0.331 -1.976", "H -0.137 2.301 1.121", "H -1.515 1.454 0.710", "H 2.795 -0.093 0.399", "H 2.219 1.297 -0.332", "H -0.263 -1.604 2.216", "H 1.068 -0.753 2.766", "H -0.229 -1.908 -0.598", "H -1.598 -1.494 -2.849", "H -0.539 0.672 -2.774", "H -2.581 0.309 -1.592"], "the reactants' complex": ["N -0.115 -1.900 1.361", "Si -0.607 -0.261 1.314", "N -1.374 0.303 2.713", "N 1.023 0.589 1.117", "N -1.533 0.159 -0.038", "Si -3.161 0.752 -0.113", "F 1.613 1.586 -2.325", "F 0.865 2.853 -0.553", "O 2.848 -0.315 -0.942", "O 1.084 -2.431 -1.249", "O -0.246 -0.383 -2.684", "H 0.658 -2.156 1.978", "H -0.852 -2.601 1.443", "H -1.186 -0.116 3.621", "H -1.714 1.259 2.805", "H 1.516 0.691 2.012", "H 0.905 1.544 0.722", "H -1.106 -0.011 -0.963", "H -4.157 -0.246 0.359", "H -3.445 1.075 -1.532", "H -3.332 1.974 0.713", "H 2.521 0.408 -1.533", "H 1.207 2.283 -1.392", "H 1.688 0.119 0.464", "H 3.806 -0.196 -0.866", "H 1.848 -1.818 -1.176", "H 0.638 -2.336 -0.375", "H 0.420 0.336 -2.615", "H 0.188 -1.159 -2.265"], "saddle 1": ["N -2.583 0.615 -1.066", "Si -0.939 0.410 -0.696", "N -0.025 1.315 -1.879", "N -0.543 1.412 0.804", "N -0.142 -1.097 -0.659", "Si -0.432 -2.560 0.223", "F -4.137 -1.449 1.630", "F -1.976 -0.712 1.186", "O 2.700 1.497 -1.322", "O 1.560 0.241 2.278", "O 3.307 -0.572 0.340", "H -3.334 0.138 -0.580", "H -2.852 0.943 -1.990", "H -0.337 2.276 -2.035", "H 0.045 0.868 -2.795", "H 0.274 1.022 1.336", "H -1.335 1.402 1.455", "H 0.672 -1.142 -1.272", "H 0.514 -3.538 -0.392", "H -0.090 -2.524 1.665", "H -1.790 -3.127 0.041", "H -3.181 -1.123 1.426", "H -0.327 2.392 0.585", "H 1.713 1.467 -1.490", "H 2.850 2.327 -0.845", "H 2.057 0.855 2.839", "H 2.218 -0.094 1.616", "H 3.103 0.149 -0.311", "H 3.012 -1.390 -0.089"], "intermediate 1": ["N 0.482 1.747 2.088", "Si 0.208 0.980 0.539", "N 0.837 1.644 -0.966", "N 1.956 0.011 0.772", "N -0.600 -0.561 0.498", "Si -2.299 -0.810 0.376", "F 2.219 -1.877 -1.521", "F -1.303 1.784 0.335", "O -0.416 -0.119 4.013", "O 0.906 -0.362 -2.811", "O -1.604 -1.329 -3.340", "H 1.439 1.906 2.401", "H -0.067 2.586 2.269", "H 0.311 2.440 -1.327", "H 1.829 1.880 -0.997", "H 2.765 0.640 0.803", "H 1.975 -0.522 1.647", "H -0.050 -1.414 0.561", "H -2.888 -0.322 -0.904", "H -3.083 -0.189 1.474", "H -2.530 -2.280 0.428", "H 1.626 -1.243 -2.116", "H 2.135 -0.663 0.013", "H -0.114 0.539 3.329", "H -0.635 -0.910 3.497", "H 0.800 0.415 -2.168", "H -0.004 -0.716 -2.979", "H -2.240 -0.965 -2.701", "H -1.656 -2.290 -3.212"], "saddle 2": ["N 0.842 1.179 1.524", "Si 0.412 0.398 0.037", "N 0.830 1.136 -1.547", "N 2.173 -0.516 0.017", "N -0.380 -1.138 -0.041", "Si -2.059 -1.438 -0.311", "F 2.316 -2.142 -2.324", "F -1.135 1.203 0.019", "O -0.842 -0.053 3.540", "O 0.830 -0.635 -3.349", "O -2.781 1.608 2.217", "H 1.812 1.226 1.826", "H 0.370 2.054 1.748", "H 0.199 1.897 -1.806", "H 1.781 1.511 -1.606", "H 2.965 0.135 -0.001", "H 2.303 -1.095 0.854", "H 0.194 -1.979 -0.030", "H -2.573 -0.803 -1.553", "H -2.933 -0.997 0.805", "H -2.216 -2.910 -0.454", "H 1.547 -1.420 -2.882", "H 2.288 -1.147 -0.800", "H -0.152 0.251 2.904", "H -1.624 0.457 3.245", "H 0.778 0.194 -2.546", "H -0.053 -1.033 -3.408", "H -2.664 2.525 2.508", "H -2.227 1.530 1.414"], "intermediate 2": ["N 0.648 1.125 0.558", "Si 1.336 -0.586 0.273", "N 2.695 -0.679 -0.754", "N 0.147 -0.701 -1.284", "N 0.444 -1.835 1.063", "Si 0.669 -2.394 2.684", "F -2.490 -0.298 -0.678", "F 2.321 -0.377 1.662", "O 0.150 2.384 -1.984", "O -1.986 0.738 1.617", "O -2.519 1.862 -2.063", "H -0.289 1.074 1.020", "H 1.255 1.672 1.176", "H 3.641 -0.683 -0.386", "H 2.662 -0.845 -1.755", "H -0.868 -0.583 -1.051", "H 0.238 -1.613 -1.742", "H -0.323 -2.281 0.563", "H 2.007 -2.995 2.921", "H -0.352 -3.450 2.919", "H 0.468 -1.333 3.704", "H 0.515 1.673 -0.317", "H 0.366 0.001 -1.999", "H 0.291 3.341 -2.033", "H -0.831 2.258 -2.066", "H -2.260 0.333 0.741", "H -2.522 1.539 1.708", "H -2.860 1.654 -2.945", "H -2.556 0.999 -1.551"], "saddle 3": ["N -0.487 0.807 -1.680", "Si 0.616 0.331 -0.154", "N 0.433 -1.368 -0.513", "N 1.189 -0.084 1.652", "N 2.175 0.681 -0.847", "Si 3.174 -0.459 -1.656", "F 0.263 1.862 0.434", "F -1.597 0.121 0.765", "O -3.033 -1.617 -0.591", "O -2.722 2.494 0.653", "O -1.341 -0.763 3.183", "H -0.279 0.241 -2.509", "H -1.483 0.688 -1.470", "H 0.447 -2.044 0.248", "H -0.269 -1.664 -1.187", "H 1.660 0.720 2.076", "H 1.864 -0.856 1.665", "H 2.533 1.631 -0.771", "H 4.403 0.263 -2.090", "H 2.553 -1.049 -2.873", "H 3.609 -1.595 -0.798", "H -1.561 -0.465 2.260", "H 0.418 -0.350 2.284", "H -2.502 -0.961 -0.071", "H -3.952 -1.335 -0.482", "H -2.291 1.603 0.711", "H -1.978 3.101 0.528", "H -0.350 1.785 -1.949", "H -1.493 -1.719 3.182"], "intermediate 3": ["N -0.384 -0.298 -2.763", "Si -0.151 0.283 -0.886", "N 0.049 -1.413 -0.276", "N -0.223 1.018 0.939", "N 1.607 0.553 -1.066", "Si 2.383 1.974 -1.615", "F -0.425 1.895 -1.456", "F -1.889 0.138 -0.746", "O 0.829 -1.779 2.282", "O -1.481 -1.028 3.496", "O -3.285 -0.999 1.358", "H 0.372 -0.921 -3.057", "H -1.265 -0.799 -2.913", "H -0.808 -1.966 -0.318", "H 0.757 -1.942 -0.787", "H 0.694 0.966 1.389", "H -0.882 0.528 1.549", "H 2.225 -0.194 -0.758", "H 3.855 1.736 -1.600", "H 2.136 3.182 -0.775", "H 2.022 2.364 -3.008", "H -2.645 -0.983 2.106", "H -0.495 2.004 0.932", "H 0.564 -1.613 1.307", "H 1.564 -1.171 2.453", "H -1.348 -0.160 3.905", "H -0.598 -1.270 3.108", "H -0.380 0.497 -3.408", "H -2.799 -0.604 0.608"], "saddle 4": ["N -0.382 -1.699 -0.429", "Si 0.108 -0.915 1.118", "N -1.697 -0.351 1.563", "N 1.961 -1.481 0.844", "N 0.412 0.728 0.202", "Si 1.175 2.089 1.041", "F -0.113 -2.337 2.036", "F 0.637 -0.126 2.557", "O -1.850 1.375 -0.736", "O -0.907 1.096 -3.189", "O 1.103 -0.813 -2.607", "H 0.640 -1.250 -1.835", "H -0.555 -2.701 -0.335", "H -2.332 -1.153 1.613", "H -2.065 0.295 0.837", "H 2.007 -2.492 0.686", "H 2.415 -1.045 0.035", "H 0.918 0.531 -0.670", "H 1.376 3.159 0.030", "H 0.263 2.594 2.088", "H 2.495 1.730 1.603", "H -1.615 0.745 -3.748", "H 2.549 -1.283 1.659", "H -2.045 2.306 -0.557", "H -1.752 0.131 2.464", "H 0.444 -0.147 -2.905", "H -1.324 1.219 -2.277", "H -1.222 -1.305 -0.856", "H -0.644 1.099 -0.234"], "intermediate 4": ["N -0.356 -1.718 -0.428", "Si 0.100 -0.932 1.126", "N -1.689 -0.318 1.496", "N 1.951 -1.503 0.878", "N 0.457 0.726 0.170", "Si 1.228 2.096 1.023", "F -0.145 -2.326 2.065", "F 0.623 -0.107 2.540", "O -1.989 1.324 -0.731", "O -0.949 1.124 -3.109", "O 1.106 -0.724 -2.579", "H 0.650 -1.211 -1.834", "H -0.460 -2.730 -0.345", "H -2.343 -1.104 1.549", "H -2.022 0.325 0.731", "H 1.993 -2.517 0.736", "H 2.420 -1.085 0.068", "H 0.981 0.503 -0.687", "H 1.450 3.154 0.008", "H 0.303 2.598 2.056", "H 2.530 1.682 1.581", "H -1.635 0.793 -3.707", "H 2.532 -1.298 1.697", "H -2.269 2.236 -0.567", "H -1.761 0.188 2.383", "H 0.420 -0.078 -2.863", "H -1.404 1.216 -2.198", "H -1.225 -1.377 -0.841", "H -0.497 1.064 -0.219"], "saddle 5": ["N -0.688 1.606 0.693", "Si -1.047 -0.222 0.524", "N -2.967 0.054 0.910", "N -1.264 -0.038 -1.261", "N 0.857 -0.638 0.369", "Si 1.701 -1.323 1.793", "F -0.846 -0.374 2.235", "F -1.362 -1.902 0.452", "O 1.815 -1.878 -2.261", "O 1.577 2.048 -0.293", "O 0.999 0.715 -2.642", "H 0.464 1.905 0.238", "H -0.736 1.923 1.664", "H -3.366 0.873 0.441", "H -3.518 -0.754 0.604", "H 1.419 1.268 -1.944", "H -1.635 -0.876 -1.709", "H 1.001 -1.255 -0.446", "H 1.856 -0.267 2.812", "H 0.981 -2.505 2.302", "H 3.045 -1.742 1.323", "H 0.144 0.432 -2.185", "H -1.879 0.730 -1.533", "H 2.773 -1.932 -2.127", "H -3.145 0.169 1.912", "H 1.339 0.247 0.098", "H 2.184 2.468 0.333", "H -1.343 2.194 0.171", "H 1.640 -0.926 -2.476"], "intermediate 5": ["N -0.726 1.565 0.786", "Si -1.063 -0.203 0.526", "N -3.009 -0.021 0.890", "N -1.260 0.033 -1.261", "N 0.860 -0.643 0.370", "Si 1.699 -1.263 1.826", "F -0.884 -0.480 2.232", "F -1.345 -1.896 0.354", "O 1.739 -1.953 -2.254", "O 1.633 2.279 -0.347", "O 0.999 0.663 -2.659", "H 0.763 2.077 0.145", "H -0.792 1.853 1.762", "H -3.427 0.788 0.422", "H -3.529 -0.846 0.578", "H 1.455 1.251 -2.026", "H -1.682 -0.769 -1.730", "H 0.988 -1.304 -0.412", "H 1.776 -0.191 2.836", "H 1.027 -2.479 2.320", "H 3.077 -1.617 1.400", "H 0.143 0.431 -2.162", "H -1.830 0.844 -1.508", "H 2.699 -2.041 -2.156", "H -3.197 0.085 1.892", "H 1.342 0.209 0.052", "H 2.295 2.441 0.340", "H -1.343 2.186 0.260", "H 1.590 -0.999 -2.474"], "saddle 6": ["N -0.631 1.335 0.581", "Si -0.950 -0.321 0.009", "N 0.987 -0.621 -0.017", "N -1.127 -0.109 -1.735", "N -0.657 -0.896 2.534", "Si -0.601 -2.602 2.915", "F -1.052 -2.004 0.010", "F -2.567 -0.247 0.521", "O 2.397 1.584 -1.513", "O 0.143 3.109 -1.357", "O 1.165 -0.221 -3.339", "H -0.227 2.457 -0.678", "H 0.194 1.463 1.167", "H 1.387 -0.779 0.911", "H 1.209 -1.452 -0.572", "H 0.340 -0.210 -2.773", "H -1.730 -0.812 -2.165", "H 0.127 -0.348 2.897", "H -1.877 -3.221 2.494", "H 0.549 -3.208 2.205", "H -0.419 -2.866 4.370", "H 1.764 0.378 -2.853", "H -1.496 0.805 -2.000", "H 1.659 2.246 -1.501", "H 1.510 0.162 -0.439", "H -1.513 -0.427 2.835", "H -0.383 2.966 -2.158", "H -1.416 1.745 1.088", "H 3.217 2.093 -1.434"], "the products' complex": ["N 1.084 -0.054 0.784", "Si 0.097 1.492 1.014", "N -1.458 0.462 0.394", "N -0.087 2.570 -0.283", "N 1.398 -0.814 -1.995", "Si 0.776 0.241 -3.227", "F -0.677 -2.053 1.356", "F 1.486 2.288 1.585", "O -1.386 -0.987 3.668", "O -0.504 -2.999 -1.067", "O -0.662 1.540 2.504", "H 0.571 -0.904 1.118", "H 1.992 -0.012 1.256", "H -1.499 0.351 -0.624", "H -2.335 0.913 0.674", "H -0.162 2.016 3.185", "H 0.540 3.359 -0.415", "H 0.840 -1.659 -1.808", "H 1.581 1.486 -3.239", "H -0.635 0.544 -2.884", "H 0.800 -0.330 -4.603", "H -0.572 -2.693 -0.121", "H -0.824 2.534 -0.980", "H -1.203 -0.064 3.405", "H -1.459 -0.497 0.790", "H 2.380 -1.082 -2.086", "H -0.217 -3.922 -1.014", "H 1.273 -0.237 -0.239", "H -1.140 -1.490 2.852"], "saddle 7": ["N -1.069 1.914 1.698", "Si -0.500 1.026 0.365", "N 1.310 0.866 0.588", "N -1.212 -0.602 0.715", "N -0.917 1.879 -1.027", "Si -0.464 1.696 -2.702", "F 0.317 -2.371 1.844", "F 0.318 -0.371 -1.472", "O 1.634 -2.523 -0.483", "O 1.862 -0.615 2.894", "O -1.715 -1.948 -1.872", "H -1.123 1.501 2.627", "H -0.911 2.918 1.756", "H 1.745 1.795 0.666", "H 1.578 0.341 1.465", "H -0.552 -1.313 1.197", "H -2.028 -0.508 1.332", "H -1.520 2.683 -0.841", "H -0.987 2.953 -3.316", "H -1.129 0.593 -3.430", "H 0.996 1.699 -2.945", "H -1.541 -1.087 -0.143", "H 1.735 0.384 -0.213", "H 1.192 -2.548 0.399", "H 1.202 -1.759 -0.925", "H 1.308 -1.382 2.564", "H 2.773 -0.945 2.925", "H -0.880 -1.413 -1.904", "H -1.422 -2.865 -1.764"], "saddle 8": ["N 0.323 -1.237 0.566", "Si 0.272 -0.072 -0.832", "N -0.151 -1.296 -2.081", "N -1.016 1.020 -0.760", "N 1.832 0.462 -1.193", "Si 2.546 2.048 -1.092", "F -1.232 1.258 3.149", "F 1.295 -3.114 -1.302", "O -2.915 0.384 1.447", "O -2.215 -2.202 1.224", "O 0.656 1.472 1.471", "H 0.732 -0.792 1.396", "H 0.899 -2.056 0.288", "H 0.036 -0.984 -3.041", "H 0.515 -2.219 -1.838", "H 1.493 1.504 1.956", "H -0.877 1.909 -0.282", "H 2.493 -0.280 -1.441", "H 1.472 3.059 -1.197", "H 3.496 2.197 -2.221", "H 3.297 2.257 0.171", "H -2.585 -1.292 1.395", "H -1.575 1.142 -1.605", "H -2.431 0.586 0.619", "H -1.130 -1.608 -2.051", "H -0.068 1.402 2.175", "H -2.248 -2.660 2.077", "H -0.622 -1.621 0.842", "H -2.291 0.733 2.160"], "saddle 9": ["N -0.289 -2.303 0.071", "Si -0.076 -0.332 0.024", "N -0.666 -0.283 1.777", "N 0.113 1.614 0.144", "N -1.201 -0.170 -1.257", "Si -2.403 -1.179 -1.995", "F -0.213 2.317 -2.476", "F 1.174 1.336 -4.041", "O 1.332 0.755 3.159", "O 3.030 0.788 1.427", "O 1.532 -0.563 -0.136", "H -1.229 -2.670 0.263", "H 0.322 -2.702 0.793", "H -1.471 0.345 1.899", "H 0.137 0.115 2.418", "H 3.248 1.704 1.202", "H 0.201 2.012 -0.814", "H -1.126 0.736 -1.737", "H -3.322 -0.304 -2.759", "H -1.824 -2.190 -2.920", "H -3.158 -1.922 -0.954", "H 1.637 0.195 3.888", "H 0.935 1.905 0.684", "H 2.221 0.798 2.334", "H -0.951 -1.181 2.182", "H -0.696 2.089 0.561", "H 2.177 0.033 0.399", "H 0.025 -2.729 -0.808", "H 0.541 1.785 -3.327"], "saddle 10": ["N -0.130 -2.299 -0.627", "Si 0.410 -0.452 -0.205", "N -0.873 -0.611 1.240", "N 0.196 1.494 0.105", "N 0.717 -0.153 -1.915", "Si -0.242 -0.052 -3.333", "F -2.652 1.939 -0.926", "F -1.874 -0.220 -1.179", "O 0.040 1.432 3.153", "O 2.349 0.087 2.909", "O 1.783 -0.714 0.555", "H -1.053 -2.331 -1.073", "H -0.150 -2.945 0.168", "H -1.837 -0.519 0.906", "H -0.717 0.100 1.977", "H 3.129 0.654 2.833", "H 0.964 1.971 -0.375", "H 1.698 0.090 -2.060", "H -1.137 1.131 -3.446", "H 0.723 0.064 -4.467", "H -1.057 -1.267 -3.595", "H -0.309 1.440 4.056", "H 0.232 1.780 1.091", "H 0.925 0.978 3.200", "H -0.802 -1.516 1.715", "H -0.673 1.881 -0.283", "H 2.138 -0.228 1.946", "H 0.539 -2.681 -1.301", "H -2.338 0.949 -1.069"], "saddle 11": ["N -0.195 -2.347 -0.675", "Si 0.204 -0.440 -0.309", "N -0.913 -0.711 1.357", "N 0.193 1.486 0.100", "N 0.835 -0.189 -1.957", "Si 0.007 0.214 -3.395", "F -3.399 1.201 -0.399", "F -1.452 -0.142 -1.022", "O 0.051 1.663 3.079", "O 2.017 -0.067 2.802", "O 1.592 -0.751 0.506", "H -0.961 -2.467 -1.344", "H -0.416 -2.928 0.139", "H -1.880 -0.991 1.173", "H -0.960 0.120 1.957", "H 2.908 0.308 2.823", "H 1.097 1.861 -0.199", "H 1.846 -0.279 -2.031", "H -0.737 1.505 -3.333", "H 1.008 0.344 -4.493", "H -0.988 -0.807 -3.838", "H 0.359 2.522 3.404", "H 0.096 1.721 1.101", "H 0.865 1.068 3.056", "H -0.492 -1.441 1.938", "H -0.523 2.011 -0.409", "H 1.819 -0.382 1.708", "H 0.638 -2.757 -1.104", "H -2.619 0.675 -0.635"]}, "run_times": ["search by a learned potential (OrbMol-v2) plus a model of solvation (29 atoms): 821 s on 32 vCPUs (AMD EPYC).", "convergence of saddles, with the descents to their ends, by B3LYP-D4 in C-PCM water, in PySCF, 17 runs (29 atoms): 209 to 675 s each on 8 vCPUs (AMD EPYC, Intel Xeon).", "relaxation of the lowest candidates by B3LYP-D4 in C-PCM water, in PySCF, 9 runs (29 atoms): 50 to 526 s each on 8 vCPUs (AMD EPYC, Intel Xeon).", "vibrations by B3LYP-D4 in C-PCM water, in PySCF, 19 runs (16 to 29 atoms): 174 to 1,908 s each on 16 vCPUs (AMD EPYC, Intel Xeon).", "def2-TZVPD single points in PySCF, in four functionals in SMD water, and in ωB97M-V also in C-PCM and a vacuum, 27 runs (2 to 29 atoms): 11 to 1,296 s each on 4 vCPUs (AMD EPYC, Intel Xeon).", "search by a learned potential (OrbMol-v2) plus a model of solvation, 4 runs (11 to 16 atoms): 122 to 227 s each on 16 vCPUs (AMD EPYC).", "relaxation of the lowest candidates by B3LYP-D4 in C-PCM water, in PySCF, 6 runs (2 to 16 atoms): 12 to 183 s each on 4 vCPUs (AMD EPYC, Intel Xeon).", "vibrations by B3LYP-D4 in C-PCM water, in PySCF, 5 runs (2 to 13 atoms): 7 to 180 s each on 4 vCPUs (AMD EPYC).", "search by a learned potential (OrbMol-v2) plus a model of solvation, 2 runs (2 to 7 atoms): 11 to 22 s each on 4 vCPUs (AMD EPYC)."]}